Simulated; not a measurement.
{"formula": "NaTaTeO6", "space_group": "P-31c", "property": "orbital make-up of the electronic states", "method": {"name": "r²SCAN, with Löwdin's projections of the states", "program": "our DFT code", "known_error": "In our tests on 61 crystals, our DFT code and VASP agreed within 0.05 eV on a centre and 1 point on a share nine times in ten, but another choice of orbitals often changes a share by 10 to 60% of itself, and typically moves a centre by 0.1 eV, or by 0.3 for an early metal's d and 0.7 for a metal's p."}, "notes": ["Our DFT code projects the states on free atoms' orbitals, made orthogonal by Löwdin's method, and our own script averages over energy, so counts and shares are approximate.", "A shell's centre is the mean energy of the middle 80% of its filled states, over all its element's atoms, and its marks are the means around their 10% and 90% points. Its count includes its share of the bonds, so a formally empty shell has one too.", "What a shell has below the lowest energy that is counted, as in the 2s bands of N, O and F, is left out, so its count can be short.", "Energies are from the valence-band top, and states are counted down to −12 eV, or −17 for Te 5s. A shell may have gaps between its marks, so its centre is a mean and needn't be a level. Weight in a distant band can pull a mark far out, and the centre too.", "The shares of the highest filled and the lowest empty state are means over any states that are degenerate with them. Those within 0.3 eV can differ, since a flatter band nearby can outweigh that state.", "The rest of the states lies in shells that aren't named, such as most elements' outer s, or in no orbital, as between the atoms. Most metals' empty p shells aren't projected on, so their neighbours' counts and shares take in part of that weight.", "These states are calculated without spin–orbit coupling, which would split Ta 5d and Te 5p.", "The remaining notes are on the crystal's structure and ground state.", "In a wide-gap oxide of Ti, V, Nb, Ta, Mo or W, the gap in r²SCAN is typically 0 to 15% below the measured edge of absorption, by our tests."], "structure": {"cell": {"a": 5.265, "c": 10.133}, "sites": [["Na", "2b", 0, 0, 0], ["Ta", "2c", "1/3", "2/3", 0.25], ["Te", "2d", "2/3", "1/3", 0.25], ["O", "12i", 0.0093, 0.3847, 0.6442]], "relaxed_in": "r²SCAN", "starting_structure": "a calculated one from the Alexandria database"}, "values": {"filled_shells": {"Ta 5d": {"electrons_per_atom": 2.3, "centre_eV": -3.21, "lower_mark_eV": -5.2, "upper_mark_eV": -1.3}, "Te 5s": {"electrons_per_atom": 0.7, "centre_eV": -8.71, "lower_mark_eV": -8.9, "upper_mark_eV": -7.5}, "Te 5p": {"electrons_per_atom": 1.2, "centre_eV": -4.95, "lower_mark_eV": -5.3, "upper_mark_eV": -3.3}, "O 2p": {"electrons_per_atom": 4.9, "centre_eV": -1.9, "lower_mark_eV": -4.9, "upper_mark_eV": -0.3}}, "shares_within_0.3_eV_of_the_valence_band_top_percent": {"O 2p": 98, "Ta 5d": 1, "the rest": 2}, "shares_within_0.3_eV_of_the_conduction_band_bottom_percent": {"Ta 5d": 39, "O 2p": 25, "Te 5s": 22, "the rest": 14}, "shares_of_the_highest_filled_state_percent": {"O 2p": 98, "the rest": 2}, "shares_of_the_lowest_empty_state_percent": {"Ta 5d": 42, "Te 5s": 23, "O 2p": 22, "the rest": 13}}, "ground_state": {"method": "r²SCAN", "program": "our DFT code", "energy_above_hull_meV_per_atom": 34, "magnetic_order": "none"}, "notes_on_the_results": {"notes": ["The remaining notes are on the crystal's structure and ground state.", "The crystal lies 34 meV per atom above another structure of this formula, one from our own calculations in space group P2_1."]}, "run_times": {"this_property": ["Our DFT code, r²SCAN single point with density of states (18 atoms, 108 k-points, 864-point k-mesh for the density of states): 8 s on 16 vCPUs (AMD EPYC)."]}}